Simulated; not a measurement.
{"material": "amorphous Y₄₇Zr₂₇La₁₉Si₇ oxynitride with 23% N", "family": "amorphous high-κ oxides", "design": {"base": "Y", "second": "Si", "second_percent": 7, "third": "Zr", "third_percent": 27, "fourth": "La", "fourth_percent": 19, "nitrogen": 23}, "nominal_atomic_percent": {"La": 7.61, "N": 13.79, "O": 46.17, "Si": 2.8, "Y": 18.82, "Zr": 10.81}, "method": "One cell of this glass, which learned potentials quenched from the melt and DFT then relaxed. One cell's values scatter about the glass's. Springs kept the hot anions from pairing. So fast a quench leaves more disorder than a real glass has, and the composition may really crystallise or unmix. VASP then calculated the cells in r²SCAN+rVV10 at one k-point, without spin. A cell counts as relaxed if no force is over 0.15 eV/Å. A learned potential proposes how the ions follow a strain or a field, and directions in which it slides are pinned. That can leave one cell's modulus a fifth too high. The moduli are Voigt's averages, an upper bound. Neighbours are counted within 1.32 times the cation's usual distance to its three nearest anions, and their means are over the cations. The mean bond length averages each kind of bond's median. The formation energy is from the elements' crystals and molecules, whose runs had their own cutoff and k-meshes, with no correction. The electrons' responses are plain r²SCAN's. The spectrum is of independent electrons on a finer mesh, with the empty bands raised by HSE06's shift. Tauc's line is fitted where α is 30,000 to 200,000 per cm, and no gap is given where it ends well below the cells' lowest transitions. The index is at 633 nm, from ε∞ in a finite field, with that spectrum's dispersion.", "check_against_measurements": {"summary": "Against measurements on dense films and bulk glasses of oxides and oxynitrides, this method's mean error, and its root-mean-square error in a change, were: density 1% low and 5% (45 cases); Young's modulus 18% low and 21% (29 cases); index 1% high and 3% (34 cases); dielectric constant κ 3% low and 37% (76 cases); Tauc gap 13% low and 23% (31 cases, and 1 with no value). Over amorphous materials of all sorts, they were 1% high and 2% for 50 bond lengths, and 1% high and 13% for 53 coordination numbers. No formation energy or thermal conductivity was compared.", "properties": {"density": {"bar": "met", "least_change_taken_as_resolved": "12%"}, "Young's modulus": {"bar": "missed, with an error in a change of 21% (23% among films), against a bar of 11% and 64% for predicting no change", "least_change_taken_as_resolved": "26%"}, "refractive index": {"bar": "missed, with an error in a change of 4.1% among films, against a bar of 3.5% and 19% for predicting no change", "least_change_taken_as_resolved": "7%"}, "dielectric constant κ": {"bar": "missed, with an error in a change of 37% (45% among films), against a bar of 15% and 90% for predicting no change", "least_change_taken_as_resolved": "57%"}, "Tauc gap": {"bar": "missed, with an error in a change of 23%, against a bar of 9% and 39% for predicting no change", "least_change_taken_as_resolved": "26%"}, "mean bond length": {"bar": "missed, with an error in a change of 2.7% among films, against a bar of 2% and 22% for predicting no change", "least_change_taken_as_resolved": "4%"}, "mean coordination number": {"bar": "missed, with an error in a change of 13% (15% among films), against a bar of 10% and 69% for predicting no change", "least_change_taken_as_resolved": "17%"}}}, "atoms_in_the_cell": {"La": 7, "N": 13, "O": 44, "Si": 3, "Y": 18, "Zr": 10}, "density_g_per_cm3": 5.284, "youngs_modulus_gpa": 105.092, "mean_coordination": 5.816, "mean_bond_length_angstrom": 2.261, "formation_energy_ev_per_atom": -3.193, "static_dielectric_constant": 20.042, "refractive_index": 2.18, "tauc_gap_ev": 3.78, "bulk_modulus_gpa": 96.709, "shear_modulus_gpa": 39.841, "electronic_dielectric_constant": 4.529, "hse06_gap_between_levels_at_gamma_ev": 3.636, "failures": [], "structure_from_the_learned_potential": {"cubic_cell_side_angstrom": 11.193, "positions_angstrom": {"La": [[2.562, 8.13, 8.514], [3.845, 0.773, 8.205], [7.799, 5.597, 5.238], [1.846, 2.95, 5.647], [6.483, 9.763, 9.779], [8.549, 9.406, 4.499], [8.636, 7.779, 0.596]], "N": [[2.074, 8.271, 10.821], [7.856, 1.2, 4.403], [4.724, 0.703, 2.081], [7.671, 7.502, 9.583], [1.94, 10.387, 2.2], [2.231, 1.805, 0.674], [9.201, 6.957, 6.957], [6.892, 9.843, 7.328], [9.94, 4.669, 4.736], [10.904, 4.865, 8.089], [2.067, 5.748, 9.646], [1.929, 3.1, 8.77], [4.87, 9.82, 4.224]], "O": [[4.792, 9.226, 1.616], [6.677, 7.774, 4.828], [3.828, 9.744, 7.263], [4.75, 3.515, 1.012], [5.735, 1.633, 6.82], [10.001, 7.772, 4.235], [10.263, 2.947, 10.408], [3.995, 6.995, 4.75], [10.768, 0.956, 8.674], [1.439, 6.858, 3.95], [7.539, 4.845, 8.619], [4.801, 8.127, 9.635], [7.354, 0.128, 0.214], [0.39, 9.229, 8.223], [3.018, 4.659, 4.11], [5.171, 2.495, 9.439], [2.312, 0.866, 6.445], [6.837, 4.248, 3.49], [1.525, 1.913, 3.677], [4.821, 4.751, 8.364], [4.688, 11.135, 10.352], [9.948, 10.539, 2.872], [9.169, 9.878, 10.016], [6.995, 10.048, 2.65], [10.848, 0.496, 0.217], [3.66, 6.606, 2.347], [5.221, 5.767, 10.862], [6.591, 7.007, 1.98], [5.212, 7.149, 7.228], [8.622, 5.415, 0.678], [0.269, 4.953, 1.005], [9.906, 2.416, 2.54], [5.906, 4.257, 6.084], [8.244, 3.077, 6.37], [10.819, 1.968, 6.004], [10.882, 8.14, 1.1], [1.979, 11.147, 9.877], [2.014, 5.312, 6.918], [9.481, 10.439, 6.429], [10.424, 7.21, 9.927], [1.123, 9.945, 4.976], [7.765, 2.733, 0.86], [7.921, 1.845, 8.618], [3.944, 2.086, 4.518]], "Si": [[1.383, 4.736, 8.425], [2.893, 6.233, 3.74], [5.387, 10.444, 2.67]], "Y": [[4.177, 5.459, 6.366], [5.796, 1.664, 0.209], [4.022, 7.567, 0.382], [11.025, 6.302, 5.647], [0.395, 10.973, 6.782], [3.736, 4.102, 10.193], [0.488, 8.798, 3.145], [2.879, 11.096, 4.369], [8.262, 0.735, 2.273], [7.75, 0.662, 6.665], [3.312, 2.733, 2.502], [0.392, 0.81, 2.239], [9.041, 0.928, 10.272], [9.938, 2.862, 7.901], [6.026, 2.538, 4.668], [9.223, 8.947, 8.02], [0.213, 9.697, 10.49], [6.57, 4.794, 1.417]], "Zr": [[9.796, 3.827, 0.959], [6.379, 3.281, 7.924], [9.507, 2.714, 4.643], [5.349, 7.83, 3.31], [3.089, 11.047, 0.653], [5.995, 6.47, 9.098], [5.418, 8.986, 6.281], [9.242, 6.006, 8.692], [0.738, 6.6, 11.095], [1.01, 1.765, 10.165]]}}, "structure_relaxed_by_dft": {"cubic_cell_side_angstrom": 11.187, "positions_angstrom": {"La": [[2.541, 8.1, 8.502], [3.853, 0.759, 8.197], [7.806, 5.601, 5.268], [1.81, 2.96, 5.65], [6.492, 9.758, 9.775], [8.549, 9.396, 4.502], [8.643, 7.77, 0.641]], "N": [[2.094, 8.308, 10.816], [7.856, 1.158, 4.403], [4.721, 0.72, 2.092], [7.686, 7.485, 9.604], [1.939, 10.372, 2.199], [2.227, 1.795, 0.678], [9.199, 6.958, 6.949], [6.882, 9.839, 7.317], [9.971, 4.657, 4.81], [10.906, 4.88, 8.114], [2.087, 5.764, 9.67], [1.946, 3.113, 8.754], [4.855, 9.806, 4.202]], "O": [[4.77, 9.245, 1.589], [6.666, 7.761, 4.796], [3.802, 9.726, 7.214], [4.753, 3.514, 1.027], [5.722, 1.631, 6.821], [9.968, 7.743, 4.209], [10.29, 2.96, 10.421], [4.001, 6.971, 4.725], [10.748, 0.986, 8.667], [1.43, 6.871, 3.993], [7.573, 4.838, 8.564], [4.818, 8.101, 9.614], [7.338, 0.112, 0.219], [0.387, 9.217, 8.218], [2.98, 4.65, 4.098], [5.176, 2.497, 9.444], [2.301, 0.884, 6.456], [6.924, 4.206, 3.478], [1.531, 1.881, 3.687], [4.82, 4.747, 8.345], [4.685, 11.128, 10.336], [9.944, 10.502, 2.846], [9.153, 9.899, 9.99], [6.983, 10.027, 2.639], [10.839, 0.499, 0.213], [3.586, 6.613, 2.317], [5.237, 5.737, 10.837], [6.521, 7.006, 1.923], [5.232, 7.132, 7.202], [8.635, 5.426, 0.725], [0.295, 4.952, 1.03], [9.911, 2.405, 2.539], [5.905, 4.268, 6.062], [8.198, 3.064, 6.335], [10.786, 1.955, 5.996], [10.897, 8.135, 1.113], [1.964, 11.152, 9.867], [2.005, 5.365, 6.936], [9.474, 10.427, 6.424], [10.45, 7.209, 9.946], [1.101, 9.954, 4.978], [7.797, 2.713, 0.806], [7.917, 1.856, 8.608], [3.935, 2.112, 4.554]], "Si": [[1.393, 4.753, 8.447], [2.871, 6.228, 3.731], [5.372, 10.447, 2.659]], "Y": [[4.173, 5.452, 6.358], [5.789, 1.654, 0.207], [4.043, 7.542, 0.365], [11.042, 6.316, 5.679], [0.386, 10.98, 6.793], [3.741, 4.087, 10.192], [0.483, 8.785, 3.155], [2.869, 11.101, 4.398], [8.266, 0.708, 2.268], [7.759, 0.665, 6.657], [3.31, 2.724, 2.513], [0.395, 0.796, 2.238], [9.026, 0.97, 10.285], [9.918, 2.89, 7.889], [6.03, 2.533, 4.672], [9.206, 8.944, 8.01], [0.198, 9.696, 10.475], [6.58, 4.782, 1.409]], "Zr": [[9.814, 3.833, 0.982], [6.374, 3.281, 7.91], [9.486, 2.724, 4.63], [5.325, 7.836, 3.292], [3.072, 11.002, 0.642], [5.999, 6.452, 9.08], [5.412, 8.978, 6.268], [9.25, 6.026, 8.707], [0.762, 6.615, 11.127], [1.006, 1.783, 10.158]]}}, "run_times": ["melt and quench on the learned potential PET-MAD-S 1.6 (with VASP's single points, to correct its pressure), 6 runs (95 to 105 atoms): 6,004 to 8,937 s each on 4 vCPUs (AMD EPYC).", "r²SCAN+rVV10 relaxation in VASP, 6 runs (95 to 105 atoms): 528 to 2,067 s each on 16 vCPUs (AMD EPYC, Intel Xeon).", "r²SCAN response to a field in VASP, 4 runs (95 to 102 atoms): 2,080 to 4,826 s each on 16 vCPUs (AMD EPYC, Intel Xeon).", "r²SCAN+rVV10 force constants in VASP, 4 runs (95 to 102 atoms): 751 to 926 s each on 16 vCPUs (AMD EPYC).", "r²SCAN+rVV10 elastic constants in VASP, 5 runs (95 to 105 atoms): 896 to 1,718 s each on 16 vCPUs (AMD EPYC, Intel Xeon).", "HSE06 levels in VASP, 4 runs (95 to 102 atoms): 331 to 555 s each on 16 vCPUs (AMD EPYC, Intel Xeon).", "r²SCAN optical spectrum in VASP, 4 runs (95 to 102 atoms): 932 to 1,471 s each on 16 vCPUs (AMD EPYC, Intel Xeon).", "r²SCAN+rVV10 elastic constants in VASP, with no result: 2,060 s on 16 vCPUs (AMD EPYC)."]}